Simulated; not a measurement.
{"formula": "Ag2ZnSiSe4", "space_group": "I-4", "property": "surface energy and band edges", "of": {"face": "(1 1 2)", "terminations": ["half a plane of Se, with Se at 0.16 Å and 2 Se at 0.35 Å beneath it as cut", "half a plane of Se, with Ag2ZnSi at 2.28 Å beneath it as cut"]}, "method": {"name": "r²SCAN on a slab", "program": "dft"}, "notes": ["The cut leaves half of one plane on each side, and a face that ends in a whole plane can have very different values.", "The cut breaks 5.2 Ag–Se (2.64 to 2.69 Å), 2.6 Zn–Se (2.45 Å) and 0.9 Si–Se (2.29 Å) bonds per nm², for the two new faces together.", "The slab's two sides differ, so its energy and stress are their means, and any pair of numbers is in the order of the terminations.", "The slab is bare and stoichiometric. A learned potential (PET-OMat) chose its cut.", "The remaining notes are on the crystal's structure and ground state.", "r²SCAN puts Cu's and Ag's filled d levels too high, so such a compound's gap is typically 0.6 to 1.1 eV too narrow, and can close."], "caution": "Some of these results are doubtful; see the notes after them.", "values": {"mean_surface_energy_J_per_m2": null, "ionisation_energy_eV": null, "electron_affinity_eV": null}, "structure": {"cell": {"a": 5.981, "c": 10.79}, "sites": [["Ag", "2a", 0, 0, 0], ["Ag", "2c", 0, 0.5, 0.25], ["Zn", "2b", 0, 0, 0.5], ["Si", "2d", 0, 0.5, 0.75], ["Se", "8g", 0.2096, 0.2645, 0.6295]], "relaxed_in": "r²SCAN", "starting_structure": "a calculated one, made by putting other elements into a structure from the Materials Project or the Crystallography Open Database and relaxing it with the learned potential PET-OMat", "slab": {"atoms": 96, "thickness_A": 20.0, "surface_cell": {"a": 8.46, "b": 13.71, "gamma": 90.0}}}, "ground_state": {"method": "r²SCAN", "program": "dft", "energy_above_hull_meV_per_atom": 6, "magnetic_order": "none"}, "notes_on_the_results": {"notes": ["As cut, the slab has an electric field inside, from a polar cut or from charge that passes between its sides, and it wasn't relaxed. Another termination of this face needn't have one. Such a field tilts a slab's levels, and makes its energy depend on its thickness. So its figures are unreliable, and none is given as a value."], "on_the_method": {"known_error": "None applies, since it gives no value."}}, "run_times": {"this_property": ["The learned potential PET-OMat, first guess at the structure, which DFT may not use (8 atoms): 14 s on 4 vCPUs (AMD EPYC).", "The learned potential PET-OMat, screening and relaxations of candidate slabs, 5 runs (at most 128 atoms): from 61 s (1 face) to 5.6 min (14 faces) on 16 vCPUs, summing to 10 min.", "r²SCAN single point, 27 runs: from 24 s (48 atoms, 4 k-points, cell with vacuum) to 8.4 min (96 atoms, 28 k-points, cell with vacuum) on 16 vCPUs (AMD EPYC), summing to 48 min.", "r²SCAN single point, 9 runs: from 11 s (8 atoms, 54 k-points) to 34 s (16 atoms, 48 k-points) on 4 vCPUs (AMD EPYC), summing to 3.0 min.", "r²SCAN relaxation in a fixed cell, 4 runs (cell with vacuum): from 41 s (32 atoms, 6 k-points, 7 steps) to 97 s (80 atoms, 4 k-points, 6 steps) on 16 vCPUs (AMD EPYC), summing to 4.9 min.", "r²SCAN single point with band energies, 2 runs (cell with vacuum): 1.9 min (48 atoms, 9 k-points, bands at 20 k-points) and 3.2 min (80 atoms, 6 k-points, bands at 14 k-points) on 16 vCPUs (AMD EPYC).", "r²SCAN single point with band energies, 2 runs (8 atoms, bands at 1 k-point): 7 s (32 k-points) and 10 s (75 k-points) on 4 vCPUs (AMD EPYC).", "HSE06 single point with band energies (8 atoms, 75 k-points, bands at 2 k-points): 37 s on 16 vCPUs (AMD EPYC).", "HSE06 single point (48 atoms, 4 k-points, cell with vacuum): 64 min on 16 vCPUs (AMD EPYC).", "Together these used 36 vCPU-hours.", "These runs were for 9 cuts of its faces together."]}}